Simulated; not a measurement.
{"formula": "Cs5SbO", "space_group": "Immm", "property": "electric field gradients and quadrupole couplings", "method": {"name": "r²SCAN+rVV10", "program": "dft", "known_error": "In our tests on 74 crystals, 83 quadrupole couplings of various elements lay typically 10% from the measured ones, and within 25% four times in five, though small ones can be far off."}, "notes": ["The gradients are for atoms at rest. Vzz is the tensor's principal value of largest size. A coupling is the size of eQVzz/h, for the isotope's tabulated quadrupole moment Q (Stone, IAEA, INDC(NDS)-0833, 2021). A site's number counts its element's sites in the structure's order.", "Spin–orbit coupling is left out, which can move the gradients at and beside Sb. In our tests it moved some heavy elements' by next to nothing, and Bi's in Bi₂Se₃ by over half.", "The remaining notes are on the crystal's structure and ground state.", "Without spin–orbit coupling, a narrow gap in r²SCAN+rVV10 of a compound of Sb, Te, Hg or Tl can be too wide as well as too narrow."], "caution": "The crystal's structure or ground state is in some doubt; see the notes after the results.", "values": {"sites": {"Cs1": {"Vzz_1e21_V_per_m2": 24.6, "asymmetry": 0.23, "isotope": "133Cs", "quadrupole_coupling_size_MHz": 2.04, "highest_NQR_line_MHz": 0.434}, "Cs2": {"Vzz_1e21_V_per_m2": 3.96, "asymmetry": 0.79, "isotope": "133Cs", "quadrupole_coupling_size_MHz": 0.328, "highest_NQR_line_MHz": 0.066}, "Sb": {"Vzz_1e21_V_per_m2": 9.24, "asymmetry": 0.4, "Vzz_axis": "along c", "isotope": "121Sb", "quadrupole_coupling_size_MHz": 121, "highest_NQR_line_MHz": 35.4}, "O": {"Vzz_1e21_V_per_m2": 1.82, "asymmetry": 0.21, "isotope": "17O", "quadrupole_coupling_size_MHz": 1.13, "highest_NQR_line_MHz": 0.336}}}, "structure": {"cell": {"a": 6.262, "b": 8.028, "c": 11.598}, "sites": [["Cs", "2a", 0, 0, 0], ["Cs", "8l", 0, 0.2478, 0.3445], ["Sb", "2d", 0.5, 0, 0.5], ["O", "2b", 0, 0.5, 0.5]], "relaxed_in": "r²SCAN+rVV10", "starting_structure": "a calculated one from the Alexandria database"}, "ground_state": {"method": "r²SCAN+rVV10", "program": "dft", "energy_above_hull_meV_per_atom": 14, "magnetic_order": "none"}, "notes_on_the_results": {"notes": ["By Löwdin's projections, Sb's p orbital along the axis of Vzz holds 1.28 electrons, and the two across it 1.31 each on average. These counts move charge from anions to cations, so they compare only between sites with like neighbours, and to about 0.03 electron. In our tests an imbalance of under 0.2 electron followed the gradient poorly.", "The remaining notes are on the crystal's structure and ground state.", "The crystal's strongest bonds, judged by their lengths, formed layers before its relaxation, and now form a three-dimensional network."]}, "run_times": {"this_property": ["r²SCAN+rVV10 single point with electric field gradients (7 atoms, 144 k-points): 29 s on 4 vCPUs (Intel Xeon).", "r²SCAN+rVV10 single point (7 atoms, 144 k-points): 39 s on 4 vCPUs (Intel Xeon).", "Together these used 4.5 vCPU-minutes."]}}